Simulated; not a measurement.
{"formula": "WTe2", "space_group": "P-6m2", "property": "Seebeck coefficient against doping and temperature", "of": {"carriers": "holes"}, "method": {"name": "Boltzmann equation at a constant relaxation time, on HSE06's bands with spin–orbit coupling, as our own script fitted them to its levels and r²SCAN's", "program": "The DFT code and BoltzTraP2 26.3.1", "known_error": "In our tests on 16 doped crystals with gaps under 1 eV in r²SCAN, it missed 66 measured coefficients by 20 μV/K in the median, and nine in ten by under 70."}, "notes": ["BoltzTraP2 interpolated the bands from 67 k-points that symmetry leaves distinct, and misses further points near the edges by about 4 meV.", "Each mass is that of one parabolic band with as many holes and the same conductivity or Seebeck coefficient. Those are of the holes alone, and count the undoped crystal's own among them.", "While one sign of carrier conducts, the coefficient depends on how the relaxation time changes with energy, and not on its length. The second set of values has scattering in proportion to the density of states, which in doped crystals missed measurements by more, nearly always falling short, and sometimes had the wrong sign.", "The highest power factor is sought among the dopings of 10¹⁷ to 10²¹ per cm³ that give the coefficient the carriers' own sign, and leave the Fermi level within 0.5 eV of the gap.", "Doping only moves the Fermi level in the static crystal's bands, which is crude at 10²¹ per cm³. Phonon drag and polarons are left out, and whether the crystal can be so doped or so heated isn't calculated.", "The remaining notes are on the crystal's structure and ground state.", "Without spin–orbit coupling, a narrow gap in r²SCAN+rVV10 of a compound of Sb, Te, Hg or Tl can be too wide as well as too narrow.", "With spin–orbit coupling a gap in r²SCAN+rVV10 is usually too narrow, so it needn't be nearer the real one than the gap without."], "caution": "Some of these results are doubtful; see the notes after them.", "structure": {"cell": {"a": 3.543, "c": 28.902}, "sites": [["W", "1a", 0, 0, 0], ["W", "1d", "1/3", "2/3", 0.5], ["W", "2g", 0, 0, 0.2526], ["Te", "2g", 0, 0, 0.4378], ["Te", "2h", "1/3", "2/3", 0.0622], ["Te", "2i", "2/3", "1/3", 0.1904], ["Te", "2i", "2/3", "1/3", 0.3148]], "relaxed_in": "r²SCAN+rVV10", "starting_structure": "a calculated one from the Open Quantum Materials Database"}, "values": {"seebeck_coefficient_microvolt_per_K": null}, "ground_state": {"method": "r²SCAN+rVV10", "program": "dft", "energy_above_hull_meV_per_atom": 40, "magnetic_order": "none"}, "notes_on_the_results": {"notes": ["The interpolation puts a band edge 40 meV beyond every calculated level, which is more than our check allows. So the figures are only a guide, and aren't counted as this crystal's values.", "The bands are r²SCAN's, corrected by a fit to HSE06's own levels at 35 k-points. Near the edges the fit misses a point that is left out of it by about 7 meV, on average.", "The bands have a gap of 0.96 eV, against a gap of 0.83 eV in r²SCAN with spin–orbit coupling. HSE06 was made self-consistent on a thin k-mesh, which can widen a narrow gap by about 0.05 eV.", "Within 0.3 eV of their top, the valence bands have maxima at K (2 valleys, in one spin–orbit branch), at K (2 valleys, 0.07 eV lower), at H (2 valleys, in one spin–orbit branch, 0.08 eV lower) and at Γ (one valley, 0.24 eV lower). Valleys with a barrier of under 15 meV between them count as one. Where the coupling parts the spins, a valley that is named for a point may lie beside it.", "The undoped crystal's own electrons and holes change the coefficient by 10 μV/K or more up to 10¹⁸ per cm³ at 900 K, and the second set's often at heavier doping and lower temperature too. Those values hang on the gap, and on giving electrons and holes the same relaxation time.", "The undoped values hang on the gap, and the coefficient above all on the assumption that electrons and holes have the same relaxation time. At 600 and 900 K the two sets disagree even in its sign, so the bands alone don't settle it. At 600 K they hold only for a perfect crystal, since a real one's defects can outnumber so few carriers. At 300 K the gap is too wide for the sums to give them.", "The values without an axis are for grains of all orientations side by side. It can conduct under 5% as well along c as it does at best, so the coefficient there is of little use, and a few carriers of the other sign can set it.", "The remaining notes are on the crystal's structure and ground state.", "The crystal lies 40 meV per atom above another structure of this formula, one from the Materials Project in space group Pmn2_1."]}, "run_times": {"this_property": ["r²SCAN single point, 2 runs (12 atoms): 11 s (49 k-points) and 27 s (242 k-points) on 4 vCPUs (Intel Xeon).", "r²SCAN single point with band energies, 2 runs (12 atoms, 49 k-points): 13 s (bands at 6 k-points) and 43 s (bands at 39 k-points) on 4 vCPUs (Intel Xeon).", "r²SCAN+SOC single point with band energies, 3 runs (12 atoms, 49 k-points): from 19 s (bands at 5 k-points) to 2.0 min (bands at 72 k-points) on 16 vCPUs (Intel Xeon), summing to 3.0 min.", "Gaussian-process model of a hybrid's correction to the bands, 3 runs: 1 s each on 4 vCPUs (Intel Xeon), summing to 3 s.", "HSE06+SOC single point with band energies, 5 runs (12 atoms, 25 k-points, bands at 6 k-points, light settings): 2.7 to 4.6 min each on 32 vCPUs (Intel Xeon), summing to 20 min.", "BoltzTraP2, band interpolation and Boltzmann transport (12 atoms, 26 bands, 67 irreducible k-points): 5 s on 4 vCPUs (Intel Xeon).", "BoltzTraP2, band interpolation and search for valleys (12 atoms, 26 bands, 67 irreducible k-points): 2 s on 4 vCPUs (Intel Xeon).", "Together these used 12 vCPU-hours."]}}